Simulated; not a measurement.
{"formula": "Ti3CSe", "space_group": "Cmcm", "property": "Bader charges", "method": {"name": "r²SCAN, with Bader's analysis of the density", "program": "our DFT code", "known_error": "In our tests on over 100 crystals, our DFT code's and VASP's mean charges of an element differed by 0.01 e in the median, and by about 0.3 e at most, in perchlorates, where our DFT code's match a calculation with all the electrons."}, "notes": ["Sites are numbered by element in the order of the structure's list, and are given only where an element's atoms differ by 0.05 e or more.", "A Bader charge is not an oxidation state: in a salt it's usually smaller, and in an alloy it also counts how the atoms share the space.", "Our own script averages the atoms' charges, and gives any maximum of the density on a bond between two like atoms of a non-metal or metalloid to those atoms.", "Electrons between the atoms, as in an electride, count as an atom's unless the density has a maximum there."], "values": {"mean_charges_e": {"Ti": 1.26, "C": -2.17, "Se": -1.6}, "charges_of_unlike_sites_e": {"Ti1": 1.34, "Ti2": 1.21}, "mean_basin_volumes_Å3": {"Ti": 10.9, "C": 13.8, "Se": 22.6}}, "structure": {"cell": {"a": 3.244, "b": 10.604, "c": 8.025}, "sites": [["Ti", "4c", 0, 0.0546, 0.25], ["Ti", "8f", 0, 0.3732, 0.0552], ["C", "4a", 0, 0, 0], ["Se", "4c", 0, 0.7418, 0.25]], "relaxed_in": "r²SCAN", "starting_structure": "a calculated one from the Alexandria database"}, "ground_state": {"method": "r²SCAN", "program": "our DFT code", "energy_above_hull_meV_per_atom": 0, "magnetic_order": "none"}, "run_times": {"this_property": ["Our DFT code, r²SCAN single point with Bader charges (10 atoms, 600 k-points): 41 s on 4 vCPUs (AMD EPYC)."]}}